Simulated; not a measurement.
{"formula": "CoRu", "space_group": "Pmma", "property": "vacancy", "of": {"defect": "Ru vacancy", "charge": 0}, "method": {"name": "r²SCAN supercell, relaxed in a fixed cell", "program": "dft", "known_error": "In 25 pure metals the vacancy's energy was 0.3 eV from the measured one on average and up to 1.1 eV off; no alloy or metallic compound was checked, and of magnetic compounds only two oxides, whose O vacancies were 0.3 and 0.9 eV too high."}, "notes": ["It is in an antiferromagnetic supercell of 64 atoms that repeats every 9.8 Å.", "The remaining notes are on the crystal's structure and ground state.", "r²SCAN puts the magnetic metals Cr, Fe and Co too low in energy beside many of their compounds, so one that has been made can seem unstable, most of all where that element is among its competing phases.", "r²SCAN can give a metal moments that are too large, or that the real one lacks, and can choose the wrong order."], "caution": "Some of these results are doubtful; see the notes after them.", "structure": {"cell": {"a": 4.134, "b": 2.654, "c": 4.422}, "sites": [["Co", "2e", 0.25, 0, 0.1644], ["Ru", "2f", 0.25, 0.5, 0.6747]], "relaxed_in": "r²SCAN", "starting_structure": "an ordered model of a disordered alloy, made by putting other elements into a structure from the Materials Project or the Crystallography Open Database and relaxing it with the learned potential PET-OMat"}, "values": {"formation_energy_with_its_atom_put_in_its_element_eV": 1.99, "the_same_with_no_atom_moved_eV": 2.06, "element_as": "hcp Ru (space group P6_3/mmc)", "change_of_net_moment_muB": 0.1}, "ground_state": {"method": "r²SCAN", "program": "dft", "energy_above_hull_meV_per_atom": 183, "magnetic_order": "antiferromagnetic"}, "notes_on_the_results": {"notes": ["Relaxing moves the nearest atoms: 8 Co by 0.02 Å inwards on average; 4 Ru by 0.04 Å inwards on average.", "A learned potential (PET-OMat) gave DFT its first guess, and found no other low minimum by pushing the atoms around this vacancy.", "The crystal lies above a mixture that has elemental Ru, so Ru's chemical potential in it may be above the element's, which would raise the energy by as much."]}, "run_times": {"this_property": ["The learned potential PET-OMat, relaxations of a supercell with a vacancy (63 atoms, 1 defect position): 42 s on 16 vCPUs (AMD EPYC).", "r²SCAN relaxation in a fixed cell, 2 runs (3×3×3 k-mesh, spin-polarised, 4 steps): 2.3 min (64 atoms) and 2.6 min (63 atoms) on 16 vCPUs (AMD EPYC).", "r²SCAN single point, 2 runs (spin-polarised): 17 s (8 atoms, 1,728 k-points) and 2.3 min (63 atoms, 3×3×3 k-mesh) on 16 vCPUs (AMD EPYC).", "r²SCAN single point (8 atoms, 216 k-points, spin-polarised): 18 s on 4 vCPUs (AMD EPYC).", "r²SCAN single point (63 atoms, 6×6×6 k-mesh, spin-polarised): 8.1 min on 32 vCPUs (AMD EPYC).", "Together these used 6.5 vCPU-hours.", "Its runs, timed or not, include those on the perfect crystal, but not any shared ones behind its element's energy."]}}